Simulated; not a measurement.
{"formula": "Nb2CoPt5", "space_group": "Amm2", "property": "orbital make-up of the electronic states", "method": {"name": "r²SCAN, with Löwdin's projections of the states", "program": "our DFT code", "known_error": "In our tests on 61 crystals, our DFT code and VASP agreed within 0.05 eV on a centre and 1 point on a share nine times in ten, but another choice of orbitals often changes a share by 10 to 60% of itself, and typically moves a centre by 0.1 eV, or by 0.3 for an early metal's d and 0.7 for a metal's p."}, "notes": ["Our DFT code projects the states on free atoms' orbitals, made orthogonal by Löwdin's method, and our own script averages over energy, so counts and shares are approximate.", "A shell's centre is the mean energy of the middle 80% of its filled states, over all its element's atoms, and its marks are the means around their 10% and 90% points. Its count includes its share of the bonds, so a formally empty shell has one too.", "Energies are from the Fermi level, and states are counted down to −12 eV, or −17 for Nb 4d. A shell may have gaps between its marks, so its centre is a mean and needn't be a level. Weight in a distant band can pull a mark far out, and the centre too.", "Densities of states are of both spins, and are converged to about 5%, except beside narrow peaks and in dips. Those at the Fermi level are averaged over about 0.1 eV, so beside a steep edge they take in its tail.", "The rest of the states lies in shells that aren't named, such as most elements' outer s, or in no orbital, as between the atoms. Most metals' empty p shells aren't projected on, so their neighbours' counts and shares take in part of that weight.", "These states are calculated without spin–orbit coupling, which would split Pt 5d.", "The remaining notes are on the crystal's structure and ground state.", "r²SCAN puts the magnetic metals Cr, Fe and Co too low in energy beside many of their compounds, so one that has been made can seem unstable, most of all where that element is among its competing phases.", "r²SCAN can give a metal moments that are too large, or that the real one lacks, and can choose the wrong order."], "values": {"filled_shells": {"Nb 4d": {"electrons_per_atom": 4.2, "centre_eV": -3.59, "lower_mark_eV": -6.6, "upper_mark_eV": -0.7}, "Co 3d": {"electrons_per_atom": 7.7, "centre_eV": -2.59, "lower_mark_eV": -4.8, "upper_mark_eV": -1.0}, "Pt 5d": {"electrons_per_atom": 8.9, "centre_eV": -4.17, "lower_mark_eV": -6.4, "upper_mark_eV": -1.7}}, "states_at_the_fermi_level_per_eV_per_atom": 0.38, "mean_states_per_eV_per_atom_in_ranges_from_the_fermi_level": {"−1.5 to 0 eV": 0.7, "−0.3 to 0 eV": 0.48, "0 to 0.3 eV": 0.44, "0 to 1.5 eV": 0.9}, "shares_at_the_fermi_level_percent": {"Nb 4d": 38, "Pt 5d": 33, "Co 3d": 13, "the rest": 17}, "states_at_the_fermi_level_per_eV_per_atom_of_its_element": {"Nb 4d": 0.58, "Co 3d": 0.39, "Pt 5d": 0.2}}, "structure": {"cell": {"a": 4.586, "b": 5.526, "c": 9.615}, "sites": [["Nb", "2a", 0, 0, 0], ["Nb", "2b", 0.5, 0, 0.3341], ["Co", "2a", 0, 0, 0.5076], ["Pt", "2b", 0.5, 0, 0.8357], ["Pt", "4d", 0, 0.2437, 0.2542], ["Pt", "4e", 0.5, 0.2438, 0.5791]], "relaxed_in": "r²SCAN", "starting_structure": "a calculated one from the Open Quantum Materials Database"}, "ground_state": {"method": "r²SCAN", "program": "our DFT code", "energy_above_hull_meV_per_atom": 33, "magnetic_order": "antiferromagnetic"}, "notes_on_the_results": {"notes": ["Within 1.5 eV of the Fermi level the density of states, per eV and atom and averaged over about 0.1 eV, is highest (1.34) at +1.20 eV. Within 1.5 eV of the Fermi level it is lowest (0.35) at +0.10 eV."]}, "run_times": {"this_property": ["Our DFT code, r²SCAN single point with density of states (16 atoms, 8×8×8 k-mesh, 14×14×14 k-mesh for the density of states, spin-polarised): 9.1 min on 16 vCPUs (AMD EPYC)."]}}